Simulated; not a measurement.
{"formula": "HfZr3N", "space_group": "Pmn2_1", "property": "surface energy and work function", "of": {"face": "(0 1 0)", "termination": "HfZr, with 2 Zr at 0.98 Å beneath it as cut"}, "method": {"name": "r²SCAN on a slab", "program": "dft", "known_error": "In our r²SCAN tests, work functions were 0.2 eV too low on average and up to 0.7 (37 faces of 16 crystals), and five elements' mean surface energies within 21% of measurement; compounds' are untested."}, "notes": ["The surface stress is rough: in our test on one face of a metal, it went from 0.8 to 1.9 N/m with the mesh and the thickness.", "The cut breaks 23.6 Hf–Zr (3.22 to 3.38 Å) and 11.8 Zr–Zr (3.36 Å) bonds per nm², for the two new faces together.", "The slab is bare and stoichiometric. A learned potential (PET-OMat) chose its cut and starting positions, from which r²SCAN relaxed it. A reconstruction may have been missed, and no other thickness was tried.", "The values leave out spin–orbit coupling."], "values": {"surface_energy_J_per_m2": 1.78, "work_function_eV": 3.48, "tensile_surface_stress_averaged_over_directions_N_per_m": 0.8, "outer_atoms_move_out_from_slab_middle_A": {"Hf": -0.09, "Zr": -0.06}}, "structure": {"cell": {"a": 6.534, "b": 5.662, "c": 5.19}, "sites": [["Hf", "2a", 0, 0.1755, 0], ["Zr", "2a", 0, 0.828, 0.4912], ["Zr", "4b", 0.2498, 0.3462, 0.496], ["N", "2a", 0, 0.4972, 0.2438]], "relaxed_in": "r²SCAN", "starting_structure": "a calculated one from the Alexandria database", "slab": {"atoms": 30, "thickness_A": 17.0, "surface_cell": {"a": 5.19, "b": 6.53, "gamma": 90.0}}}, "ground_state": {"method": "r²SCAN", "program": "dft", "energy_above_hull_meV_per_atom": 17, "magnetic_order": "none"}, "run_times": {"this_property": ["The learned potential PET-OMat, first guess at the structure, which DFT may not use (10 atoms): 15 s on 4 vCPUs (AMD EPYC).", "The learned potential PET-OMat, screening and relaxations of candidate slabs, 3 runs (at most 112 atoms): from 50 s (1 face) to 3.5 min (14 faces) on 16 vCPUs, summing to 5.2 min.", "r²SCAN relaxation in a fixed cell, 4 runs (cell with vacuum): from 47 s (30 atoms, 42 k-points, 5 steps) to 4.7 min (60 atoms, 24 k-points, 6 steps) on 16 vCPUs (AMD EPYC), summing to 7.8 min.", "r²SCAN single point, 6 runs: from 27 s (10 atoms, 1,100 k-points) to 2.6 min (60 atoms, 45 k-points, cell with vacuum) on 16 vCPUs (AMD EPYC), summing to 7.0 min.", "r²SCAN single point, 2 runs (10 atoms): 57 s (1,170 k-points) and 2.6 min (1,188 k-points) on 4 vCPUs.", "Together these used 5.6 vCPU-hours.", "These runs were for 4 cuts of its faces together."]}}